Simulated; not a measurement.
{"formula": "KAlTe2", "space_group": "C2/c", "property": "Bader charges", "method": {"name": "r²SCAN+rVV10, with Bader's analysis of the density", "program": "our DFT code", "known_error": "In our tests on over 100 crystals, our DFT code's and VASP's mean charges of an element differed by 0.01 e in the median, and by about 0.3 e at most, in perchlorates, where our DFT code's match a calculation with all the electrons."}, "notes": ["A Bader charge is not an oxidation state: in a salt it's usually smaller, and in an alloy it also counts how the atoms share the space.", "Our own script averages the atoms' charges, and gives any maximum of the density on a bond between two like atoms of a non-metal or metalloid to those atoms.", "The values leave out spin–orbit coupling.", "The remaining notes are on the crystal's structure and ground state.", "A real form can lie above another if it is made at high pressure or temperature. DFT can also misrank two forms, as r²SCAN puts rutile above anatase, and hcp Co above bcc.", "The gap in r²SCAN+rVV10 is typically 20 to 30% too narrow, by our tests."], "caution": "The crystal's structure or ground state is in some doubt; see the notes after the results.", "values": {"mean_charges_e": {"K": 0.82, "Al": 2.02, "Te": -1.42}, "mean_basin_volumes_Å3": {"K": 23.5, "Al": 8.1, "Te": 54.5}}, "structure": {"cell": {"a": 11.81, "b": 11.813, "c": 16.384, "beta": 100.34}, "sites": [["K", "8f", 0.0343, 0.1864, 0.3884], ["K", "8f", 0.2174, 0.4373, 0.1177], ["Al", "8f", 0.101, 0.1892, 0.6597], ["Al", "8f", 0.1461, 0.4364, 0.8397], ["Te", "4e", 0, 0.4277, 0.25], ["Te", "4e", 0, 0.9463, 0.25], ["Te", "8f", 0.0479, 0.3129, 0.9399], ["Te", "8f", 0.2032, 0.0622, 0.5627], ["Te", "8f", 0.2407, 0.1873, 0.2503]], "relaxed_in": "r²SCAN+rVV10", "starting_structure": "a calculated one from the Materials Project"}, "ground_state": {"method": "r²SCAN+rVV10", "program": "our DFT code", "energy_above_hull_meV_per_atom": 10, "magnetic_order": "none"}, "notes_on_the_results": {"notes": ["The remaining notes are on the crystal's structure and ground state.", "The crystal lies 10 meV per atom above another structure of this formula, one from the Materials Project in space group I4/mcm."]}, "run_times": {"this_property": ["Our DFT code, r²SCAN+rVV10 single point with Bader charges (32 atoms, 48 k-points): 44 s on 16 vCPUs (AMD EPYC)."]}}